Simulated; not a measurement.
{"formula": "Ba8SrSb6", "space_group": "R-3", "property": "lattice thermal conductivity", "of": {"temperature_K": 300}, "method": {"name": "the phonons' Boltzmann equation with three-phonon, four-phonon and isotope scattering, and wave-like tunnelling between branches, on forces from r²SCAN+rVV10", "program": "The DFT code, phono3py 4.13 and FourPhonon 1.3, with our own scripts for the force constants", "known_error": "In our test of r²SCAN near 300 K on 44 crystals that are bonded in three dimensions, it lay typically 13% above single crystals' measured values and 50% above polycrystals', and one in ten was off by a factor of 2."}, "notes": ["Ba and Sr are ordered here on sites with like surroundings, over which a real sample may mix them at random. The conductivity is the ordered model's. Scattering by disorder is left out, so the disordered alloy's may be several times lower, above all where it mixes unlike masses.", "The conductivity is a mean over directions, for the perfect lattice as it is at 0 K, whether or not that survives to this temperature.", "The force constants were fitted to the forces in 92 randomly displaced supercells, with Born charges found by perturbation theory with r²SCAN.", "The strongest bonds set the cubic forces' share, which says little of a loosely held atom.", "The carriers' medians are weighted by the heat that each mode carries, and that of the free path needn't be the product of the other two. These medians follow whichever modes still carry the heat, so more scattering can raise them.", "Branches are counted from the lowest at each wavevector.", "The phonons' mesh has 441 wavevectors, and a listed mode's share of the heat is that of all its equivalent wavevectors together. The modes nearest Γ also stand for the longer waves that the mesh misses, so their shares, and those of the lowest frequencies, depend on the mesh.", "Tunnelling between branches is in the conductivity, and is left out of the shares of the heat and of the medians.", "An element's sites are numbered in the order in which the structure lists them.", "Wavevectors q are in the reciprocal axes of the conventional cell.", "The values leave out spin–orbit coupling."], "caution": "The crystal's structure or ground state is in some doubt; see the notes after the results.", "structure": {"cell": {"a": 10.132, "c": 21.972}, "sites": [["Ba", "6c", 0, 0, 0.3337], ["Ba", "18f", 0.0012, 0.3323, 0.2324], ["Sr", "3a", 0, 0, 0], ["Sb", "18f", 0.0009, 0.3292, 0.0699]], "relaxed_in": "r²SCAN+rVV10", "starting_structure": "a calculated one from the Alexandria database"}, "values": {"conductivity_W_per_m_K": 1.0, "conductivity_by_axis_W_per_m_K": {"a": 1.0, "b": 1.0, "c": 0.92}, "isotopically_pure_conductivity_W_per_m_K": 1.0, "conductivity_in_100_nm_grains_W_per_m_K": 0.72, "conductivity_by_axis_within_one_100_nm_grain_W_per_m_K": {"a": 0.73, "b": 0.73, "c": 0.7}, "frequency_below_which_heat_is_carried_in_100_nm_grains_cm-1": {"50%": 31, "90%": 93}, "percent_of_heat_by_the_lowest_three_branches_in_100_nm_grains": 57, "lattice_thermal_diffusivity_mm2_per_s": 1.1, "isochoric_heat_capacity_MJ_per_m3_K": 0.94, "heat_carriers": {"median_free_path_nm": 33, "median_speed_km_per_s": 1.7, "median_lifetime_ps": 18, "percent_of_heat_capacity_that_carries_half_the_heat": 0.62}, "frequency_below_which_heat_is_carried_cm-1": {"50%": 23, "90%": 73}, "percent_of_heat_by_frequency_cm-1": {"0 to 10": 6, "10 to 20": 32, "20 to 30": 25, "30 to 40": 12, "40 to 50": 4, "50 to 60": 6, "60 to 70": 5, "70 to 80": 2, "80 to 90": 1, "90 to 100": 3, "over 100": 4}, "percent_of_heat_by_branch": {"1": 14, "2": 38, "3": 19, "4": 3, "5": 1, "6": 2, "7 to 45": 24}, "modes_that_carry_the_most_heat": [{"branch": 2, "at": "q = (1/7, 0, 0)", "equivalent_wavevectors": 6, "frequency_cm-1": 10, "speed_km_per_s": 1.9, "lifetime_ps": 210, "percent_of_heat": 14.5}, {"branch": 3, "at": "q = (1/7, 0, 0)", "equivalent_wavevectors": 6, "frequency_cm-1": 17, "speed_km_per_s": 3.1, "lifetime_ps": 23, "percent_of_heat": 4.2}, {"branch": 3, "at": "q = (0, 1/7, 1/3)", "equivalent_wavevectors": 6, "frequency_cm-1": 23, "speed_km_per_s": 3.1, "lifetime_ps": 23, "percent_of_heat": 3.5}, {"branch": 3, "at": "q = (1/7, 0, 1/3)", "equivalent_wavevectors": 6, "frequency_cm-1": 23, "speed_km_per_s": 3.1, "lifetime_ps": 22, "percent_of_heat": 3.5}, {"branch": 2, "at": "q = (2/7, 0, 0)", "equivalent_wavevectors": 6, "frequency_cm-1": 21, "speed_km_per_s": 1.9, "lifetime_ps": 70, "percent_of_heat": 3.2}, {"branch": 1, "at": "q = (0, 0, 1/3)", "equivalent_wavevectors": 2, "frequency_cm-1": 9, "speed_km_per_s": 1.8, "lifetime_ps": 130, "percent_of_heat": 2.5}, {"branch": 2, "at": "q = (0, 0, 1/3)", "equivalent_wavevectors": 2, "frequency_cm-1": 9, "speed_km_per_s": 1.8, "lifetime_ps": 130, "percent_of_heat": 2.5}, {"branch": 2, "at": "q = (1/7, 1/7, 0)", "equivalent_wavevectors": 6, "frequency_cm-1": 17, "speed_km_per_s": 1.8, "lifetime_ps": 34, "percent_of_heat": 1.6}], "heat_capacity_weighted_anharmonic_linewidth_percent_of_frequency": 3.3, "cubic_forces_at_classical_thermal_displacements_percent_of_harmonic": 20, "four_phonon_percent_of_heat_carrying_phonons_scattering": 12, "tunnelling_percent_of_conductivity": 18}, "ground_state": {"method": "r²SCAN+rVV10", "program": "dft", "energy_above_hull_meV_per_atom": 35, "magnetic_order": "none"}, "notes_on_the_results": {"notes": ["The conductivity would be 12% higher without four-phonon scattering, and unchanged in the relaxation-time approximation.", "Our own correction for the longest sound waves, which phono3py's mesh samples poorly, gives 13% of the conductivity.", "The grains' walls are taken to scatter every phonon. The conductivity in grains includes 0.17 W/(m K) of tunnelling, which was calculated again with the walls' scattering added to the modes' widths. The values by axis within one grain include tunnelling.", "Tunnelling isn't calculated again for the mean values without four-phonon scattering and with one isotope of each element, but is held at 0.17 W/(m K).", "By the fitted force constants, the lowest optical mode at Γ is 42 cm⁻¹, with 85% of its kinetic energy on Ba (49% on Ba1 and 36% on Ba2) and 15% on Sb; and the lowest mode of the waves that double the cell, at q = (1/2, 0, 1/2), is 28 cm⁻¹, with 67% of its kinetic energy on Ba (43% on Ba2 and 24% on Ba1) and 33% on Sb. Under 40 cm⁻¹ the fit can be off by tens of cm⁻¹, and can hide a weak instability. A mode can be low because its atoms are heavy, so these shares needn't show which atom is held most loosely.", "A separate calculation of its harmonic spectrum, by frozen waves, found no imaginary mode at its own wavevectors.", "The remaining notes are on the crystal's structure and ground state.", "In r²SCAN+rVV10, a gap as narrow as this crystal's is often half the real one, or less."]}, "run_times": {"this_property": ["Drawing of randomly displaced supercells: 1 s on 4 vCPUs (AMD EPYC).", "r²SCAN+rVV10 single point, 96 runs: from 24 s (45 atoms, 9 k-points) to 3.6 min (75 atoms, 24 k-points) on 16 vCPUs (AMD EPYC), summing to 1.9 h.", "r²SCAN DFPT permittivity and Born charges with their ground state (15 atoms, 4×4×4 k-mesh, further k-points of its own for the field's response): 93 s on 16 vCPUs (AMD EPYC).", "phono3py and FourPhonon, phonon Boltzmann transport with three-phonon scattering and randomly sampled four-phonon processes, after a fit of force constants to given forces (15 atoms, 441 three-phonon q-points): 5.0 min on 16 vCPUs (AMD EPYC).", "Together these used 32 vCPU-hours."]}}